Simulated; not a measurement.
{"title": "Electromigration: the electrons' wind on Ru as it jumps into a vacancy of Ru", "method": "Plane-wave PAW DFT, at 570 eV with a Fermi–Dirac smearing of 0.1 eV and no spin–orbit coupling, in a cell of 72 sites at the cold lattice. r²SCAN relaxed this named jump's ends, from shaken starts, and its path, by a nudged elastic band of five images, and searched its start and top for lower electronic states. Other routes through the crystal weren't searched here. On a spline through that band, and with no further relaxation, 9 images (half of them by symmetry) gave self-consistent Hamiltonians on 6×6×6 k-points, which the program projected on s, p and d orbitals on 2×2×2. The highest energy is that of a parabola through the top three. The wind is from our own script, and not from that program. It sets each Hamiltonian into the infinite crystal, solves for the scattered waves at the Fermi level (broadened by 0.06 eV) to all orders, fills them as a current would with one relaxation time for all, and sums their work on the atom and its yielding neighbours. Between images it interpolates the Hamiltonians by a cubic, and takes more points of that wherever the force peaks. PBEsol, RPBE and LAK take the same path, scaled to each one's own volume of the crystal, and start from the same spin state. This is a jump in the bulk, whereas atoms in a thin line mostly move along its boundaries and faces. LAK's energies aren't given.", "our tests": "From cells of 64 sites to ones of 108 or 125, r²SCAN's K changed by 1 to 11% for the own atoms of Al, Cu and Mo, by 9 µΩ·cm (over half of a value near zero) for Rh's, and by 40% for Ni in NiAl. From about 100 sites to twice as many, it changed by 7% for that jump and by 4% for one of Al in CuAl2. Twice as many images changed it by 2% or less for Mn in Cu and Nb in Al3Nb, by 3 and 12 µΩ·cm (17% and nearly all, of values near zero) for Ir in IrAl and Rh in RhSi, and by 6 to 48% for Co in Cu, Rh, Ir, W and Co2Si, whose electronic state seems to switch on the way. A band of 11 images changed it by at most 5% in five crooked jumps, and twice the broadening raised Mo's by 11%. On unrelaxed jumps in PBEsol, a rough second route through the program's own linear response gave the force at the top within about 15% in Cu and Al and 35% in Mo. The single relaxation time is untested, and matters most where electrons and holes nearly cancel.", "lab check": "This method missed its lab check. Against 14 firmly measured effective charges times resistivities, nearly all in noble or simple metals, the main method had the wrong sign in 1 (sodium, whose cold cell distorted), and erred by a factor of 1.7 on average, with a wrong sign counted as tenfold. Against 14 less certain ones it had the wrong sign in 4, and the factor was 3.3. In transition metals its sign was wrong in 3 of 4. Most measurements include the direct force, and laboratories differ severalfold. We found none for Ru, Mo, Rh, Ir, W or a compound.", "host": {"formula": "Ru", "structure": "hcp", "space group": "P6_3/mmc (194)", "a, b and c in r²SCAN, Å": [2.705, 2.705, 4.264]}, "jump": {"sites": "from the Ru site to another", "length, Å": 2.64, "in units of a, b and c": [0.33, 0.67, 0.5], "its path, in r²SCAN": "With its copies this jump leads through the whole crystal."}, "result": {"about": "K is the current's work over the whole jump, divided by the jump's length, the charge e and the current density. It's negative where the atom is pushed along the electrons' flow, towards the anode, and K over the metal's resistivity is the wind's part of this jump's effective charge Z*. The field's direct force isn't in it. An element's measured Z* combines all the jumps that carry it through the crystal, and a solute's also has the flow of vacancies around it.", "the wind's coefficient K, in µΩ·cm, for a current along the jump": {"r²SCAN": 158, "PBEsol": 148, "RPBE": 158, "LAK": 174}, "K with the Fermi level 0.05 eV lower and higher, in r²SCAN": [162, 152], "direction": "As calculated, with the current along the jump, the wind pushes it against the electrons' flow in each method, and their range is 16% of their mean. K's real sign may be the opposite, since this method often had the wrong sign against the few, uncertain measurements in transition metals.", "K for other currents, over the jump's length in their direction, in r²SCAN": {"along c": 192, "across c": 94}, "the size of its mean force at 10 MA/cm², in r²SCAN, eV/µm": 0.16, "the highest energy over the start, with no current, eV": {"r²SCAN": 2.37, "PBEsol": 2.44, "RPBE": 2.18}, "rates": {"about": "The common logarithm of (kT/h) exp(−E/kT), per second, for this jump once the vacancy is there, with the highest energy as E. The prefactor is assumed, so it may be a power of ten or two off. In our tests, larger cells changed such barriers by up to 7%, or by up to about 2.5 powers of ten at 105 °C.", "105 °C": {"r²SCAN": -18.7, "PBEsol": -19.6, "RPBE": -16.2}, "400 °C": {"r²SCAN": -4.6, "PBEsol": -5.1, "RPBE": -3.2}}}, "along the path, in r²SCAN": {"the atom's progress along the jump at each image, Å": [0.03, 0.33, 0.65, 0.98, 1.32, 1.66, 1.99, 2.31, 2.61], "energy at each image, eV": [0.0, 0.32, 1.08, 1.94, 2.37, 1.94, 1.08, 0.32, 0.0], "K in each stretch between images, µΩ·cm": [32, 148, 188, 262, 263, 188, 148, 32], "its nearest atoms in r²SCAN, Å": {"at the start": ["1 Ru at 2.63", "4 Ru at 2.64", "2 Ru at 2.65", "2 Ru at 2.70", "2 Ru at 2.74"], "at the top": ["4 Ru at 2.46"]}, "the whole defect's resistivity, µΩ·cm per at.%": {"by our script, with Ziman's formula, along the jump": {"at the start": 6.67, "at the middle image": 13.6}, "at the start, as a mean over directions": {"by that formula": 7.08, "by the program's own solver, in r²SCAN": 6.8}}}, "series": ["The electrons' wind on the host atoms in conductors for wiring", "The electrons' wind on atoms that jump 2.64 Å into a vacancy of Ru"], "structures, in r²SCAN": {"crystal": {"primitive vectors, Å": [[2.7045, 0.0, 0.0], [-1.3523, 2.3422, 0.0], [0.0, 0.0, 4.2635]], "atoms, Å": ["Ru 0 1.5615 1.0659", "Ru 1.3523 0.7807 3.1976"], "supercell, in primitive vectors": [[2, 4, 0], [-4, -2, 0], [0, 0, 3]]}, "the jump's two sites, Å": [[0.0, 1.5615, 1.0659], [0.0, 3.1229, 3.1976]], "the atom and its nearest at the start, from its first site": ["Ru 0 0.039 0.012", "Ru 0 1.56 -2.13", "Ru 1.32 2.324 0.011", "Ru -1.32 2.324 0.011", "Ru -1.346 -0.771 2.134", "Ru 1.346 -0.771 2.134", "Ru -1.345 -0.78 -2.121", "Ru 1.344 -0.78 -2.121", "Ru -2.696 0.006 0.011", "Ru 2.696 0.006 0.011", "Ru 1.352 -2.347 0.002", "Ru -1.352 -2.347 0.002", "Ru 2.69 1.558 2.134", "Ru -2.69 1.558 2.134", "Ru 2.699 1.565 -2.122", "Ru -2.7 1.565 -2.122", "Ru 0 -3.124 2.134", "Ru 0 -3.128 -2.124", "Ru 0 0.039 4.255", "Ru 0 0.001 -4.262"], "the atom and its nearest at the top, from its first site": ["Ru 0 0.781 1.066", "Ru 1.419 2.431 -0.076", "Ru -1.419 -0.87 2.208", "Ru 1.419 -0.87 2.208", "Ru -1.419 2.432 -0.076", "Ru 2.654 1.545 2.124", "Ru -2.654 0.017 0.008", "Ru -2.654 1.545 2.124", "Ru 2.654 0.017 0.008", "Ru 0 1.536 -2.087", "Ru 0 0.026 4.219", "Ru 1.349 -2.338 0", "Ru -1.349 3.9 2.132", "Ru 1.349 3.9 2.132", "Ru -1.349 -2.338 0", "Ru 1.322 2.322 4.26", "Ru -1.322 -0.761 -2.128", "Ru 1.322 -0.76 -2.128", "Ru -1.322 2.322 4.26", "Ru 0 4.691 0.006", "Ru 0 -3.129 2.125"]}, "run_times": ["r²SCAN relaxation of the perfect crystal (2 atoms): 9 s on 8 vCPUs (AMD EPYC).", "r²SCAN relaxations and nudged elastic band in the DFT code (71 atoms): 3,207 s on 16 vCPUs (AMD EPYC).", "r²SCAN single points along a jump, with their models in local orbitals, in the DFT code (71 atoms): 2,565 s on 16 vCPUs (Intel Xeon 6975P-C).", "PBEsol stresses of the perfect crystal, for its volume, in the DFT code (2 atoms): 14 s on 8 vCPUs (AMD EPYC).", "PBEsol single points along a jump, with their models in local orbitals, in the DFT code (71 atoms): 4,734 s on 16 vCPUs (Intel Xeon).", "RPBE stresses of the perfect crystal, for its volume, in the DFT code (2 atoms): 15 s on 8 vCPUs (AMD EPYC).", "RPBE single points along a jump, with their models in local orbitals, in the DFT code (71 atoms): 1,180 s on 16 vCPUs (AMD EPYC).", "LAK stresses of the perfect crystal, for its volume, in the DFT code (2 atoms): 19 s on 8 vCPUs (AMD EPYC).", "LAK single points along a jump, with their models in local orbitals, in the DFT code (71 atoms): 3,293 s on 16 vCPUs (Intel Xeon).", "r²SCAN residual resistivity in the DFT code (71 atoms): 287 s on 16 vCPUs (AMD EPYC)."]}